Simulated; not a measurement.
{"formula": "Hg3S2F2", "space_group": "I2_13", "property": "Seebeck coefficient against doping and temperature", "of": {"carriers": "electrons"}, "method": {"name": "Boltzmann equation at a constant relaxation time, on HSE06's bands with spin–orbit coupling, as our own script fitted them to its levels and r²SCAN's", "program": "The DFT code and BoltzTraP2 26.3.1", "known_error": "In our only tests with gaps over 1 eV in r²SCAN, on three oxides and TiCoSb, whose gaps reach 2.2 eV, it fell short of all 14 measured coefficients, typically by a third."}, "notes": ["BoltzTraP2 interpolated the bands from 80 k-points that symmetry leaves distinct, and misses further points near the edges by about 2 meV.", "Each mass is that of one parabolic band with as many electrons and the same conductivity or Seebeck coefficient.", "While one sign of carrier conducts, the coefficient depends on how the relaxation time changes with energy, and not on its length. The second set of values has scattering in proportion to the density of states, which in doped crystals missed measurements by more, nearly always falling short, and sometimes had the wrong sign.", "The highest power factor is sought among the dopings of 10¹⁷ to 10²¹ per cm³ that give the coefficient the carriers' own sign, and leave the Fermi level within 0.5 eV of the gap.", "Doping only moves the Fermi level in the static crystal's bands, which is crude at 10²¹ per cm³. Phonon drag and polarons are left out, and whether the crystal can be so doped or so heated isn't calculated.", "The remaining notes are on the crystal's structure and ground state.", "The gap in r²SCAN is typically 20 to 30% too narrow, by our tests."], "caution": "Some of these results are doubtful; see the notes after them.", "values": {"net_doping_per_cm3": [1e+18, 1e+19, 1e+20, 1e+21], "seebeck_coefficient_microvolt_per_K": {"300 K": [-357, -171, -49, null], "600 K": [-447, -253, -93, null], "900 K": [-501, -305, -131, null]}, "seebeck_coefficient_with_scattering_by_density_of_states_microvolt_per_K": {"300 K": [-307, -131, -27, null], "600 K": [-396, -206, -57, null], "900 K": [-448, -253, -85, null]}, "conductivity_over_relaxation_time_1e18_per_ohm_m_s": {"300 K": [0.08, 0.79, 7.2, null], "600 K": [0.077, 0.76, 7.1, null], "900 K": [0.073, 0.73, 6.8, null]}, "fermi_level_above_the_conduction_band_bottom_eV": {"300 K": [-0.04, 0.04, 0.21, null], "600 K": [-0.14, -0.01, 0.2, null], "900 K": [-0.26, -0.07, 0.18, null]}, "conductivity_mass_in_electron_masses": {"300 K": [0.35, 0.36, 0.39, null], "600 K": [0.37, 0.37, 0.4, null], "900 K": [0.38, 0.39, 0.41, null]}, "seebeck_mass_in_electron_masses": {"300 K": [0.34, 0.35, 0.35, null], "600 K": [0.35, 0.35, 0.36, null], "900 K": [0.35, 0.35, 0.36, null]}, "highest_power_factor_over_relaxation_time_1e10_W_per_m_K2_s": {"300 K": 2.4, "600 K": 6.6, "900 K": 12}, "doping_at_that_power_factor_per_cm3": {"300 K": 2e+19, "600 K": 5e+19, "900 K": 9e+19}, "seebeck_coefficient_at_that_power_factor_microvolt_per_K": {"300 K": -132, "600 K": -136, "900 K": -138}, "gap_of_these_bands_eV": 3.24}, "structure": {"cell": {"a": 8.183}, "sites": [["Hg", "12b", 0.3278, 0, 0.25], ["S", "8a", 0.2887, 0.2887, 0.2887], ["F", "8a", 0.033, 0.033, 0.033]], "relaxed_in": "r²SCAN", "starting_structure": "a measured one from the Crystallography Open Database"}, "ground_state": {"method": "r²SCAN", "program": "dft", "energy_above_hull_meV_per_atom": 0, "magnetic_order": "none"}, "notes_on_the_results": {"notes": ["The bands are r²SCAN's, corrected by a fit to HSE06's own levels at 46 k-points. Near the edges the fit misses a point that is left out of it by about 14 meV, on average.", "The bands have a gap of 3.24 eV, against a gap of 2.40 eV in r²SCAN with spin–orbit coupling.", "Within 0.3 eV of their bottom, the conduction bands have minima at Γ (one valley). Near the valence band's top the fit misses one of HSE06's own levels by 52 meV.", "A null Seebeck coefficient at one doping is where the Fermi level would lie over 0.5 eV beyond the gap, which wasn't calculated."]}, "run_times": {"this_property": ["r²SCAN+SOC single point with band energies, 3 runs (14 atoms, 32 k-points): from 16 s (bands at 11 k-points) to 87 s (bands at 87 k-points) on 16 vCPUs (Intel Xeon), summing to 2.1 min.", "r²SCAN+SOC single point with band energies (14 atoms, 32 k-points, bands at 4 k-points): 52 s on 4 vCPUs (Intel Xeon).", "Gaussian-process model of a hybrid's correction to the bands, 4 runs: 1 s each on 4 vCPUs (AMD EPYC), summing to 4 s.", "HSE06+SOC single point with band energies, 7 runs (14 atoms, 3×3×3 k-mesh, bands at 6 k-points, light settings): 60 s to 4.0 min each on 32 vCPUs, summing to 18 min.", "BoltzTraP2, band interpolation and Boltzmann transport (14 atoms, 24 bands, 80 irreducible k-points): 5 s on 4 vCPUs (AMD EPYC).", "BoltzTraP2, band interpolation and search for valleys (14 atoms, 24 bands, 80 irreducible k-points): 2 s on 4 vCPUs (AMD EPYC).", "Together these used 10 vCPU-hours."]}}